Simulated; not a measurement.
{"formula": "Eu5(BO3)3F", "space_group": "Pnma", "property": "magnetic ordering temperature, exchange couplings and magnons", "method": {"name": "r²SCAN+U (U = 5.4 eV on Eu) linear response, with a classical Monte Carlo", "program": "The DFT code and UppASD 6.0.2", "known_error": "It gave 0.5 to 2.9 times the measured one, and came within a quarter for none."}, "notes": ["The spins are turned slightly, with all the electrons free to relax, and the energy is mapped on E = −Σ J e·e over pairs of unit vectors, so a positive J favours parallel spins.", "The Curie–Weiss temperature is much rougher than an ordering temperature, and can have the wrong sign where couplings compete.", "A coupling's neighbours are the number of such pairs that an atom of its first site has, on average.", "With the same couplings, quantum spins S would have mean-field and Curie–Weiss temperatures (S + 1)/S times as large as these classical ones.", "The model leaves out the spins' dipolar energy, which matters where they order at a few kelvin.", "With a U the couplings and magnons may still be too strong. Classical spins order too low, which can hide that in the temperature.", "An element's sites are numbered as they come in the structure.", "The remaining notes are on the crystal's structure and ground state.", "r²SCAN can make the volume of a compound of divalent Eu 5% too small.", "r²SCAN puts europium's filled 4f states too high, so the real gap may be much wider than r²SCAN's.", "r²SCAN can choose the wrong magnetic order, or give one to a crystal that really has none."], "caution": "The crystal's structure or ground state is in some doubt; see the notes after the results.", "values": {"curie_temperature_K": 11, "mean_field_temperature_K": 15, "curie_weiss_temperature_K": 15, "model_keeps_the_order": true, "magnon_bandwidth_meV": 1.9, "spin_wave_stiffness_meV_Å2": 2.7, "exchange_stiffness_pJ_per_m": 0.15, "mean_spins_with_what_they_induce_μB": {"Eu1": 7.0, "Eu2": 7.0, "Eu3": 7.0}, "chief_couplings": [{"pair": "Eu2–Eu2", "distance_Å": 3.59, "neighbours": 2, "J_meV": 0.76}, {"pair": "Eu2–Eu2", "distance_Å": 3.85, "neighbours": 1, "J_meV": 0.2}, {"pair": "Eu3–Eu3", "distance_Å": 3.64, "neighbours": 1, "J_meV": 0.84}, {"pair": "Eu1–Eu2", "distance_Å": 3.73, "neighbours": 4, "J_meV": 0.52}, {"pair": "Eu2–Eu3", "distance_Å": 3.82, "neighbours": 1, "J_meV": 1.07}, {"pair": "Eu2–Eu3", "distance_Å": 4.01, "neighbours": 1, "J_meV": 0.31}, {"pair": "Eu1–Eu3", "distance_Å": 3.92, "neighbours": 2, "J_meV": 0.24}, {"pair": "Eu1–Eu3", "distance_Å": 3.92, "neighbours": 2, "J_meV": 0.03}, {"pair": "Eu1–Eu3", "distance_Å": 4.39, "neighbours": 2, "J_meV": 0.24}]}, "structure": {"cell": {"a": 7.169, "b": 14.008, "c": 9.789}, "sites": [["Eu", "4c", 0.2153, 0.25, 0.0203], ["Eu", "8d", 0.028, 0.6125, 0.2537], ["Eu", "8d", 0.2526, 0.12, 0.3734], ["B", "4c", 0.2198, 0.25, 0.6113], ["B", "8d", 0.1996, 0.0387, 0.0605], ["O", "4c", 0.0566, 0.25, 0.5381], ["O", "4c", 0.2176, 0.25, 0.7532], ["O", "4c", 0.3881, 0.25, 0.5445], ["O", "8d", 0.094, 0.0919, 0.1509], ["O", "8d", 0.22, 0.0456, 0.6034], ["O", "8d", 0.2208, 0.0677, 0.9261], ["F", "4c", 0.3783, 0.25, 0.2358]], "relaxed_in": "r²SCAN", "starting_structure": "a calculated one from the Materials Project"}, "ground_state": {"method": "r²SCAN", "program": "dft", "energy_above_hull_meV_per_atom": 16, "magnetic_order": "ferromagnetic"}, "notes_on_the_results": {"notes": ["Europium's couplings are weak, so they can be sensitive to the PAW data, to the U, and to the orbitals on which that acts, which here are orthogonalised pseudo-atomic ones.", "In this calculation it is an insulator.", "All of one atom's couplings add up to: Eu1 +3.36, Eu2 +4.46, Eu3 +3.68 meV. The model fades them out between 7 and 14 Å, and each sum is of the faded ones, though the chief couplings are given whole. Couplings that aren't listed change these sums markedly.", "In the model this order is stable against every small turn, so no spiral, canting or other order lies lower.", "The magnons are from linear spin-wave theory without anisotropy. Their stiffness is the geometric mean of three principal values that run from 1.6 to 3.7 meV Å².", "The response is on a k-mesh of 16 points, with a smearing of 0.05 eV.", "The remaining notes are on the crystal's structure and ground state.", "Going by its formulas, the lowest mixture of competing phases holds more trivalent Eu than the crystal does. r²SCAN binds that ion too weakly, and so puts the crystal too low against that mixture."]}, "run_times": {"this_property": ["r²SCAN+U single point (72 atoms, 16 k-points, spin-polarised, light settings): 36 s on 16 vCPUs (Intel Xeon).", "r²SCAN+U single point with exchange couplings (72 atoms, 16 k-points, spin-polarised): 11 min on 60 vCPUs (Intel Xeon).", "UppASD, classical Heisenberg Monte Carlo temperature scan with the model's ground state and spin waves (20 spins and 2,248 couplings per cell, supercells of some thousands of spins): 1.9 min on 2 vCPUs (AMD EPYC).", "Together these used 11 vCPU-hours."]}}